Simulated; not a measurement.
{"material": "amorphous Sb₁₃Ge₅Te₇₆S₆", "family": "infrared chalcogenide glasses", "design": {"base": "Te", "second": "Ge", "second_percent": 5, "third": "S", "third_percent": 6, "fourth": "Sb", "fourth_percent": 13}, "nominal_atomic_percent": {"Ge": 5.0, "S": 6.0, "Sb": 13.0, "Te": 76.0}, "method": "One cell of this glass, which learned potentials quenched from the melt and DFT then relaxed. One cell's values scatter about the glass's. The melts were cooled under a load, which was chosen to bring six trial glasses near their measured densities. So fast a quench leaves more disorder than a real glass has, and the composition may really crystallise or unmix. VASP then calculated the cells in r²SCAN+rVV10 at one k-point, without spin. A cell counts as relaxed if no force is over 0.15 eV/Å. A learned potential proposes how the ions follow a strain or a field, and directions in which it slides are pinned. That can leave one cell's modulus a fifth too high. The moduli are Voigt's averages, an upper bound. Neighbours are counted within 0.4 Å of the sum of their covalent radii but not across four-membered rings, and their means are over the atoms. The mean bond length averages each kind of bond's median. The formation energy is from the elements' crystals and molecules, whose runs had their own cutoff and k-meshes, with no correction. The electrons' responses are plain r²SCAN's. The spectrum is of independent electrons on a finer mesh, with the empty bands raised by HSE06's shift. Tauc's line is fitted where α is 100,000 to 400,000 per cm. The index is at 1550 nm, from that spectrum alone. The index leaves out the defects' absorption, below the Tauc gap or under 0.25 eV in r²SCAN. A nearly gapless cell's index can be a fifth from the others'.", "check_against_measurements": {"summary": "Against measurements on chalcogenide films and glasses, this method's mean error, and its root-mean-square error in a change, were: density 3% low and 4% (32 cases, and 1 with no value); Young's modulus 14% low and 20% (32 cases); index 7% high and 11% (18 cases); dielectric constant κ 4% high and 24% (8 cases, and 2 with no value); Tauc gap 22% low and 29% (27 cases). Over amorphous materials of all sorts, they were 1% high and 2% for 50 bond lengths, and 1% high and 13% for 53 coordination numbers. Between like materials the Tauc gap did no better than predicting no change. There were too few cases to judge dielectric constant κ. No formation energy or thermal conductivity was compared.", "properties": {"density": {"bar": "met", "least_change_taken_as_resolved": "10%"}, "Young's modulus": {"bar": "missed, with an error in a change of 20%, against a bar of 13% and 44% for predicting no change", "least_change_taken_as_resolved": "22%"}, "refractive index": {"bar": "missed, with an error in a change of 11%, against a bar of 3.5% and 22% for predicting no change", "least_change_taken_as_resolved": "13%"}, "mean bond length": {"bar": "missed, with an error in a change of 2.7% among films, against a bar of 2% and 22% for predicting no change", "least_change_taken_as_resolved": "4%"}, "mean coordination number": {"bar": "missed, with an error in a change of 13% (15% among films), against a bar of 10% and 69% for predicting no change", "least_change_taken_as_resolved": "17%"}}, "failed": {"Tauc gap, between like materials": "an error in a change of 29%, against a bar of 9% and 24% for predicting no change"}}, "atoms_in_the_cell": {"Ge": 5, "S": 6, "Sb": 14, "Te": 78}, "density_g_per_cm3": 5.552, "youngs_modulus_gpa": 19.046, "mean_coordination": 2.369, "mean_bond_length_angstrom": 2.783, "formation_energy_ev_per_atom": 0.06, "bulk_modulus_gpa": 15.071, "shear_modulus_gpa": 7.386, "failures": [], "structure_from_the_learned_potential": {"cubic_cell_side_angstrom": 15.118, "positions_angstrom": {"Ge": [[7.151, 10.761, 1.243], [5.606, 4.919, 4.717], [9.013, 10.63, 12.799], [0.573, 5.637, 13.972], [12.464, 0.303, 1.956]], "S": [[6.248, 4.394, 2.608], [0.972, 0.851, 1.732], [10.506, 9.031, 12.316], [6.148, 7.097, 4.623], [10.248, 0.024, 2.272], [9.596, 6.906, 7.144]], "Sb": [[1.696, 15.096, 14.672], [10.672, 3.309, 11.383], [10.196, 7.087, 9.516], [2.936, 9.631, 9.378], [1.946, 3.122, 1.769], [5.138, 15.108, 11.506], [3.085, 5.471, 8.476], [0.932, 9.61, 0.355], [1.824, 2.389, 5.19], [10.302, 13.632, 4.224], [6.284, 6.845, 2.12], [8.277, 9.076, 6.684], [10.365, 8.127, 14.831], [11.8, 14.849, 12.885]], "Te": [[7.028, 9.449, 14.094], [12.622, 10.905, 13.193], [13.19, 14.351, 5.671], [12.832, 11.592, 10.144], [13.109, 1.692, 11.25], [10.263, 11.025, 6.918], [8.264, 11.774, 10.624], [7.815, 6.769, 12.636], [1.784, 14.25, 7.604], [8.191, 5.119, 10.35], [9.166, 1.424, 9.785], [13.598, 7.064, 2.6], [10.181, 12.249, 14.517], [7.111, 0.98, 5.093], [3.107, 6.043, 11.261], [13.28, 1.552, 4.127], [6.073, 14.68, 8.894], [9.627, 4.297, 0.573], [10.972, 3.549, 6.535], [11.599, 5.672, 14.142], [11.532, 3.986, 2.559], [3.51, 10.937, 0.008], [0.738, 9.488, 12.558], [5.643, 1.524, 0.745], [0.344, 6.035, 8.079], [9.364, 3.93, 4.359], [1.294, 14.241, 4.856], [12.176, 6.093, 6.105], [12.714, 9.531, 0.656], [1.353, 10.254, 6.126], [7.064, 12.207, 6.348], [4.851, 10.174, 2.383], [4.353, 11.346, 5.93], [2.254, 14.939, 10.925], [14.322, 5.071, 4.596], [5.168, 11.84, 11.755], [12.747, 1.582, 14.818], [14.909, 3.04, 7.032], [3.011, 5.099, 5.113], [12.132, 4.909, 9.623], [1.752, 8.648, 3.222], [13.02, 0.432, 8.507], [4.473, 1.53, 3.415], [9.257, 7.243, 2.431], [14.605, 10.918, 4.136], [12.334, 9.593, 8.1], [4.008, 13.92, 4.179], [12.684, 8.907, 4.506], [11.141, 13.723, 9.498], [0.787, 12.578, 1.123], [4.401, 14.248, 0.005], [8.378, 0.263, 12.182], [9.589, 0.267, 6.323], [0.951, 3.48, 12.556], [14.075, 7.161, 12.653], [0.327, 8.453, 9.479], [5.136, 2.844, 11.178], [3.791, 1.6, 7.124], [3.015, 6.368, 2.134], [2.382, 12.199, 12.255], [4.461, 8.429, 11.397], [9.004, 10.005, 2.956], [14.675, 4.497, 0.943], [3.927, 8.018, 7.264], [2.574, 2.441, 9.505], [7.227, 2.734, 13.271], [2.628, 7.223, 14.559], [5.986, 5.388, 14.158], [6.18, 6.586, 8.415], [7.387, 9.104, 9.397], [6.997, 3.555, 6.46], [3.113, 2.805, 14.212], [4.687, 12.197, 8.948], [0.282, 11.954, 8.082], [7.608, 13.18, 0.348], [13.121, 12.917, 1.654], [14.153, 13.281, 12.71], [7.411, 13.171, 3.747]]}}, "structure_relaxed_by_dft": {"cubic_cell_side_angstrom": 15.4, "positions_angstrom": {"Ge": [[7.201, 10.906, 1.193], [5.677, 5.192, 4.543], [9.197, 10.821, 13.073], [0.51, 5.904, 14.027], [12.624, 0.099, 2.136]], "S": [[6.272, 4.613, 2.446], [1.099, 1.16, 1.998], [10.708, 9.255, 12.548], [6.226, 7.346, 4.463], [10.375, 15.376, 2.283], [9.89, 6.97, 7.44]], "Sb": [[1.541, 0.117, 15.233], [10.951, 3.222, 11.645], [10.479, 7.052, 9.833], [3.325, 9.846, 9.396], [1.918, 3.483, 1.678], [5.332, 15.376, 11.919], [3.311, 5.391, 8.745], [0.908, 10.237, 0.361], [2.029, 2.575, 5.23], [10.334, 14.074, 4.392], [6.419, 7.044, 1.911], [8.492, 9.083, 6.977], [10.527, 8.272, 15.091], [12.305, 15.095, 13.302]], "Te": [[7.105, 9.646, 14.282], [12.844, 11.063, 13.55], [13.556, 14.246, 6.134], [12.968, 11.814, 10.375], [13.423, 1.641, 11.589], [10.462, 11.127, 7.018], [8.426, 11.965, 10.886], [8.004, 7.009, 12.955], [1.858, 14.553, 7.89], [8.488, 5.199, 10.775], [9.358, 1.413, 10.071], [13.433, 7.033, 2.73], [10.227, 12.468, 14.845], [7.213, 1.324, 5.064], [3.15, 6.132, 11.457], [13.484, 1.231, 4.309], [6.159, 15.213, 9.235], [10.011, 4.214, 0.699], [11.158, 3.488, 6.756], [11.643, 5.709, 14.46], [12.047, 3.842, 2.735], [3.567, 11.314, 15.259], [15.289, 9.407, 11.911], [5.464, 1.584, 0.84], [0.513, 5.921, 8.287], [9.82, 4.087, 4.398], [1.437, 14.64, 5.134], [12.372, 6.043, 6.306], [13.092, 9.368, 0.541], [1.466, 10.693, 6.099], [7.18, 12.368, 6.488], [4.879, 10.515, 2.258], [4.425, 11.679, 5.908], [2.46, 14.977, 11.471], [14.442, 4.933, 4.744], [5.436, 12.031, 11.821], [13.259, 1.41, 15.377], [15.325, 3.239, 7.101], [3.116, 5.334, 5.015], [12.326, 4.769, 9.756], [1.332, 8.914, 2.875], [13.361, 0.135, 8.648], [4.586, 1.723, 3.56], [9.352, 7.345, 2.331], [14.682, 10.919, 4.222], [12.546, 9.888, 8.32], [4.127, 14.316, 4.522], [12.789, 8.921, 4.698], [11.321, 13.971, 9.741], [0.642, 13.057, 1.633], [4.27, 14.53, 0.224], [8.7, 0.332, 12.533], [9.681, 0.484, 6.472], [0.992, 3.693, 12.699], [14.113, 7.005, 12.436], [0.703, 8.721, 9.244], [5.355, 2.817, 11.584], [3.833, 1.606, 7.331], [2.98, 6.753, 1.744], [2.525, 12.256, 12.208], [4.462, 8.573, 11.574], [8.931, 10.09, 3.009], [14.909, 4.725, 0.747], [4.29, 8.129, 7.325], [2.661, 2.651, 9.648], [7.435, 2.769, 13.599], [2.446, 7.716, 14.575], [6.162, 5.548, 14.418], [6.345, 6.724, 8.639], [7.614, 9.206, 9.659], [7.131, 3.877, 6.32], [3.058, 2.853, 14.452], [5.042, 12.597, 9.097], [0.146, 12.28, 8.007], [7.663, 13.326, 0.292], [13.261, 12.975, 1.823], [14.557, 13.324, 13.248], [7.666, 13.201, 3.825]]}}, "run_times": ["melt and quench on a learned NEP in LAMMPS, and an anneal on PET-MAD-S 1.6, 6 runs (97 to 103 atoms): 732 to 1,104 s each on 4 vCPUs (AMD EPYC).", "r²SCAN+rVV10 relaxation in VASP, 6 runs (97 to 103 atoms): 913 to 3,464 s each on 16 vCPUs (AMD EPYC, Intel Xeon).", "a step, with no result, 4 runs: 134 to 7,767 s each on 16 vCPUs (AMD EPYC, Intel Xeon).", "r²SCAN+rVV10 elastic constants in VASP, 6 runs (97 to 103 atoms): 1,053 to 2,120 s each on 16 vCPUs (AMD EPYC, Intel Xeon).", "HSE06 levels in VASP, 4 runs (97 to 103 atoms): 216 to 380 s each on 16 vCPUs (AMD EPYC, Intel Xeon).", "r²SCAN optical spectrum in VASP, 4 runs (97 to 103 atoms): 428 to 999 s each on 16 vCPUs (AMD EPYC, Intel Xeon)."]}